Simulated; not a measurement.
{"formula": "Zr2Ir3Ga", "space_group": "P6_3/mmc", "property": "Bader charges", "method": {"name": "r²SCAN, with Bader's analysis of the density", "program": "our DFT code", "known_error": "In our tests on over 100 crystals, our DFT code's and VASP's mean charges of an element differed by 0.01 e in the median, and by about 0.3 e at most, in perchlorates, where our DFT code's match a calculation with all the electrons."}, "notes": ["A Bader charge is not an oxidation state: in a salt it's usually smaller, and in an alloy it also counts how the atoms share the space.", "Our own script averages the atoms' charges, and gives any maximum of the density on a bond between two like atoms of a non-metal or metalloid to those atoms.", "Electrons between the atoms, as in an electride, count as an atom's unless the density has a maximum there.", "The values leave out spin–orbit coupling."], "values": {"mean_charges_e": {"Zr": 1.68, "Ir": -1.27, "Ga": 0.44}, "mean_basin_volumes_Å3": {"Zr": 13.5, "Ir": 20.3, "Ga": 11.7}}, "structure": {"cell": {"a": 5.397, "c": 7.898}, "sites": [["Zr", "4f", "1/3", "2/3", 0.0584], ["Ir", "6h", 0.8301, 0.6602, 0.25], ["Ga", "2a", 0, 0, 0]], "relaxed_in": "r²SCAN", "starting_structure": "a calculated one from the Alexandria database"}, "ground_state": {"method": "r²SCAN", "program": "our DFT code", "energy_above_hull_meV_per_atom": 46, "magnetic_order": "none"}, "run_times": {"this_property": ["Our DFT code, r²SCAN single point with Bader charges (12 atoms, 567 k-points): 23 s on 4 vCPUs (Intel Xeon)."]}}